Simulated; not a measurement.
{"formula": "K2SrIn7", "space_group": "Cmcm", "property": "surface energy and work function", "of": {"face": "(0 0 1)", "termination": "K, with In at 0.40 Å beneath it as cut"}, "method": {"name": "r²SCAN on a slab", "program": "dft", "known_error": "In our r²SCAN tests, work functions were 0.2 eV too low on average and up to 0.7 (37 faces of 16 crystals), and five elements' mean surface energies within 21% of measurement; compounds' are untested."}, "notes": ["The surface stress is rough: in our test on one face of a metal, it went from 0.8 to 1.9 N/m with the mesh and the thickness.", "The cut breaks 19.7 K–In (3.64 to 3.81 Å), 6.6 K–K (3.92 Å) and 3.3 In–In (3.03 Å) bonds per nm², for the two new faces together.", "The slab is bare and stoichiometric. A learned potential (PET-OMat) chose its cut and starting positions, from which r²SCAN relaxed it. A reconstruction may have been missed, and no other thickness was tried."], "caution": "Some of these results are doubtful; see the notes after them.", "structure": {"cell": {"a": 5.059, "b": 12.024, "c": 19.86}, "sites": [["K", "8f", 0, 0.1605, 0.0522], ["Sr", "4c", 0, 0.3414, 0.25], ["In", "4c", 0, 0.044, 0.25], ["In", "8f", 0, 0.1221, 0.6299], ["In", "8f", 0, 0.3593, 0.6751], ["In", "8f", 0, 0.4588, 0.0721]], "relaxed_in": "r²SCAN", "starting_structure": "a calculated one from the Materials Project", "slab": {"atoms": 20, "thickness_A": 19.9, "surface_cell": {"a": 5.06, "b": 6.52, "gamma": 67.2}}}, "values": {"surface_energy_J_per_m2": 0.33, "work_function_eV": 2.61, "tensile_surface_stress_averaged_over_directions_N_per_m": 0.2, "outer_atoms_move_out_from_slab_middle_A": {"K": 0.22}}, "ground_state": {"method": "r²SCAN", "program": "dft", "energy_above_hull_meV_per_atom": 0, "magnetic_order": "none"}, "notes_on_the_results": {"notes": ["The atoms of so soft a crystal can stay where the learned potential left them, with forces under the limit, so the outer atoms' moves are unsure."]}, "run_times": {"this_property": ["The learned potential PET-OMat, first guess at the structure, which DFT may not use (20 atoms): 8 s on 4 vCPUs (Intel Xeon).", "The learned potential PET-OMat, screening and relaxations of candidate slabs, 3 runs (at most 112 atoms): from 48 s (1 face) to 3.9 min (15 faces) on 16 vCPUs (Intel Xeon), summing to 5.5 min.", "r²SCAN relaxation in a fixed cell, 3 runs (cell with vacuum): from 30 s (20 atoms, 64 k-points, 4 steps) to 1.9 min (100 atoms, 6 k-points, 6 steps) on 16 vCPUs (AMD EPYC), summing to 3.5 min.", "r²SCAN single point, 6 runs: from 21 s (20 atoms, 121 k-points, cell with vacuum) to 1.9 min (100 atoms, 15 k-points, cell with vacuum) on 16 vCPUs, summing to 5.9 min.", "Together these used 4.0 vCPU-hours.", "These runs were for 3 cuts of its faces together."]}}